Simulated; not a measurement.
{"formula": "CuPd2S4", "space_group": "Cmmm", "property": "electric field gradients and quadrupole couplings", "method": {"name": "r²SCAN", "program": "dft", "known_error": "In our tests on 74 crystals, 83 quadrupole couplings of various elements lay typically 10% from the measured ones, and within 25% four times in five, though small ones can be far off."}, "notes": ["The gradients are for atoms at rest. Vzz is the tensor's principal value of largest size. A coupling is the size of eQVzz/h, for the isotope's tabulated quadrupole moment Q (Stone, IAEA, INDC(NDS)-0833, 2021). A site's number counts its element's sites in the structure's order.", "The remaining notes are on the crystal's structure and ground state.", "r²SCAN puts Cu's and Ag's filled d levels too high, so such a compound's gap is typically 0.6 to 1.1 eV too narrow, and can close."], "caution": "Some of these results are doubtful; see the notes after them.", "values": {"sites": {"Cu": {"Vzz_1e21_V_per_m2": -1.91, "asymmetry": 0.03, "Vzz_axis": "along a", "isotope": "63Cu", "quadrupole_coupling_size_MHz": 10.2, "highest_NQR_line_MHz": 5.09}, "Pd1": {"Vzz_1e21_V_per_m2": null}, "Pd2": {"Vzz_1e21_V_per_m2": null}, "S1": {"Vzz_1e21_V_per_m2": -12.3, "asymmetry": 0.01, "isotope": "33S", "quadrupole_coupling_size_MHz": 20.7, "highest_NQR_line_MHz": 10.3}, "S2": {"Vzz_1e21_V_per_m2": 2.76, "asymmetry": 0.88, "isotope": "33S", "quadrupole_coupling_size_MHz": 4.63, "highest_NQR_line_MHz": 2.6}, "S3": {"Vzz_1e21_V_per_m2": 3.35, "asymmetry": 0.11, "isotope": "33S", "quadrupole_coupling_size_MHz": 5.62, "highest_NQR_line_MHz": 2.81}}}, "structure": {"cell": {"a": 6.818, "b": 10.387, "c": 6.971}, "sites": [["Cu", "4i", 0, 0.3518, 0], ["Pd", "4f", 0.25, 0.25, 0.5], ["Pd", "4k", 0, 0, 0.2474], ["S", "4g", 0.2477, 0, 0], ["S", "4h", 0.24, 0, 0.5], ["S", "8n", 0, 0.2298, 0.2664]], "relaxed_in": "r²SCAN", "starting_structure": "a guess, made by putting other elements into another crystal's structure, and relaxing or resizing it with learned potentials"}, "ground_state": {"method": "r²SCAN", "program": "dft", "energy_above_hull_meV_per_atom": 34, "magnetic_order": "none"}, "notes_on_the_results": {"notes": ["In 10²¹ V/m², Vzz comes out as −2.08 (asymmetry 0.27) at Pd1 and +2.65 (asymmetry 0.18) at Pd2. That isn't given as a value, since it's what is left of large parts that cancel, on which our codes have disagreed.", "By Löwdin's projections, Cu's d orbitals hold 9.67 electrons, and dxy + dx²−y² − (dxz + dyz)/2 − dz² is −0.05, with z along the axis of Vzz. These counts move charge from anions to cations, so they compare only between sites with like neighbours, and to about 0.03 electron. A positive imbalance makes Vzz more positive, but uneven p orbitals, which aren't counted, often outweigh it.", "At S1, S2 and S3, a coarser mesh of k-points may change the gradient by up to a quarter, or by 0.04 × 10²¹ V/m² where it is small.", "Where the asymmetry is near 1, Vzz's sign and axis say little."]}, "run_times": {"this_property": ["r²SCAN single point with electric field gradients, 2 runs (14 atoms): 8 s (384 k-points) and 42 s (720 k-points) on 16 vCPUs.", "r²SCAN single point (14 atoms, 384 k-points): 21 s on 16 vCPUs (Intel Xeon).", "Together these used 19 vCPU-minutes."]}}